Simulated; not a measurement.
{"formula": "Nb6MoRu5", "space_group": "Immm", "property": "Bader charges", "method": {"name": "r²SCAN, with Bader's analysis of the density", "program": "our DFT code", "known_error": "In our tests on over 100 crystals, our DFT code's and VASP's mean charges of an element differed by 0.01 e in the median, and by about 0.3 e at most, in perchlorates, where our DFT code's match a calculation with all the electrons."}, "notes": ["Sites are numbered by element in the order of the structure's list, and are given only where an element's atoms differ by 0.05 e or more.", "A Bader charge is not an oxidation state: in a salt it's usually smaller, and in an alloy it also counts how the atoms share the space.", "Our own script averages the atoms' charges, and gives any maximum of the density on a bond between two like atoms of a non-metal or metalloid to those atoms.", "Electrons between the atoms, as in an electride, count as an atom's unless the density has a maximum there."], "values": {"mean_charges_e": {"Nb": 1.06, "Mo": -0.54, "Ru": -1.16}, "charges_of_unlike_sites_e": {"Nb1": 0.99, "Nb2": 1.09, "Ru1": -1.16, "Ru2": -1.2, "Ru3": -1.12}, "mean_basin_volumes_Å3": {"Nb": 13.5, "Mo": 17.1, "Ru": 18.5}}, "structure": {"cell": {"a": 4.428, "b": 6.453, "c": 13.343}, "sites": [["Nb", "4g", 0, 0.2439, 0], ["Nb", "8l", 0, 0.2543, 0.3352], ["Mo", "2b", 0, 0.5, 0.5], ["Ru", "2c", 0.5, 0.5, 0], ["Ru", "4i", 0, 0, 0.1752], ["Ru", "4j", 0.5, 0, 0.3372]], "relaxed_in": "r²SCAN", "starting_structure": "a calculated one from the Alexandria database"}, "ground_state": {"method": "r²SCAN", "program": "our DFT code", "energy_above_hull_meV_per_atom": 47, "magnetic_order": "none"}, "run_times": {"this_property": ["Our DFT code, r²SCAN single point with Bader charges (12 atoms, 480 k-points): 19 s on 16 vCPUs (AMD EPYC)."]}}